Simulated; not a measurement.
{"formula": "MgGa2SnAs4", "space_group": "I-42m", "property": "Seebeck coefficient against doping and temperature", "of": {"carriers": "holes"}, "method": {"name": "Boltzmann equation at a constant relaxation time, on HSE06's bands with spin–orbit coupling, as our own script fitted them to its levels and r²SCAN's", "program": "The DFT code and BoltzTraP2 26.3.1", "known_error": "In our tests on 16 doped crystals with gaps under 1 eV in r²SCAN, it missed 66 measured coefficients by 20 μV/K in the median, and nine in ten by under 70."}, "notes": ["BoltzTraP2 interpolated the bands from 141 k-points that symmetry leaves distinct, and misses further points near the edges by about 1 meV.", "Each mass is that of one parabolic band with as many holes and the same conductivity or Seebeck coefficient.", "The values without an axis are for grains of all orientations side by side.", "While one sign of carrier conducts, the coefficient depends on how the relaxation time changes with energy, and not on its length. The second set of values has scattering in proportion to the density of states, which in doped crystals missed measurements by more, nearly always falling short, and sometimes had the wrong sign.", "Doping only moves the Fermi level in the static crystal's bands, which is crude at 10²¹ per cm³. Phonon drag and polarons are left out, and whether the crystal can be so doped or so heated isn't calculated.", "The remaining notes are on the crystal's structure and ground state.", "With spin–orbit coupling a gap in r²SCAN+rVV10 is usually too narrow, so it needn't be nearer the real one than the gap without."], "caution": "Some of these results are doubtful; see the notes after them.", "structure": {"cell": {"a": 5.819, "c": 11.735}, "sites": [["Mg", "2a", 0, 0, 0], ["Ga", "4d", 0, 0.5, 0.25], ["Sn", "2b", 0, 0, 0.5], ["As", "8i", 0.2471, 0.2471, 0.1333]], "relaxed_in": "r²SCAN+rVV10", "starting_structure": "a calculated one from the Alexandria database"}, "values": {"net_doping_per_cm3": [1e+18, 1e+19, 1e+20, 1e+21], "seebeck_coefficient_microvolt_per_K": {"300 K": [448, 261, 110, 42], "600 K": [568, 372, 194, 81], "900 K": [639, 444, 256, 114]}, "seebeck_coefficient_with_scattering_by_density_of_states_microvolt_per_K": {"300 K": [333, 166, 59, 20], "600 K": [470, 278, 118, 38], "900 K": [492, 348, 170, 56]}, "seebeck_coefficient_by_axis_microvolt_per_K": {"a": {"300 K": [445, 259, 110, 43], "600 K": [568, 372, 194, 81], "900 K": [639, 444, 257, 114]}, "c": {"300 K": [455, 264, 109, 41], "600 K": [568, 372, 193, 79], "900 K": [638, 443, 255, 112]}}, "conductivity_over_relaxation_time_1e18_per_ohm_m_s": {"300 K": [0.058, 0.56, 5.2, 45], "600 K": [0.052, 0.52, 5.0, 45], "900 K": [0.049, 0.49, 4.8, 44]}, "conductivity_over_relaxation_time_by_axis_1e18_per_ohm_m_s": {"a": {"300 K": [0.059, 0.57, 5.3, 46], "600 K": [0.053, 0.53, 5.1, 46], "900 K": [0.05, 0.5, 4.9, 45]}, "c": {"300 K": [0.055, 0.55, 5.1, 44], "600 K": [0.051, 0.51, 4.9, 43], "900 K": [0.048, 0.48, 4.7, 43]}}, "undoped_seebeck_coefficient_microvolt_per_K": {"600 K": -667, "900 K": -429}, "undoped_seebeck_coefficient_with_scattering_by_density_of_states_microvolt_per_K": {"600 K": -921, "900 K": -606}, "undoped_seebeck_coefficient_by_axis_microvolt_per_K": {"a": {"600 K": -666, "900 K": -431}, "c": {"600 K": -668, "900 K": -424}}, "undoped_conductivity_over_relaxation_time_1e18_per_ohm_m_s": {"600 K": 6.6e-05, "900 K": 0.0046}, "undoped_conductivity_over_relaxation_time_by_axis_1e18_per_ohm_m_s": {"a": {"600 K": 6.7e-05, "900 K": 0.0046}, "c": {"600 K": 6.4e-05, "900 K": 0.0044}}, "undoped_carriers_of_each_sign_per_cm3": {"600 K": 190000000000000.0, "900 K": 1.5e+16}, "fermi_level_below_the_valence_band_top_eV": {"300 K": [-0.06, 0.01, 0.11, 0.35], "600 K": [-0.19, -0.07, 0.08, 0.34], "900 K": [-0.35, -0.17, 0.03, 0.32]}, "conductivity_mass_in_electron_masses": {"300 K": [0.49, 0.5, 0.54, 0.63], "600 K": [0.54, 0.54, 0.56, 0.63], "900 K": [0.57, 0.57, 0.59, 0.64]}, "seebeck_mass_in_electron_masses": {"300 K": [0.7, 0.74, 0.87, 1.4], "600 K": [0.89, 0.9, 0.98, 1.4], "900 K": [1.0, 1.1, 1.1, 1.4]}, "highest_power_factor_over_relaxation_time_1e10_W_per_m_K2_s": {"300 K": 8.0, "600 K": 29, "900 K": 57}, "doping_at_that_power_factor_per_cm3": {"300 K": 1e+21, "600 K": 1e+21, "900 K": 1e+21}, "seebeck_coefficient_at_that_power_factor_microvolt_per_K": {"300 K": 42, "600 K": 81, "900 K": 114}, "with_a_coefficient_of_at_least_100_microvolt_per_K": {"highest_power_factor_over_relaxation_time_1e10_W_per_m_K2_s": {"300 K": 6.4, "600 K": 27}, "doping_at_that_power_factor_per_cm3": {"300 K": 1e+20, "600 K": 6e+20}, "seebeck_coefficient_at_that_power_factor_microvolt_per_K": {"300 K": 101, "600 K": 100}}, "gap_of_these_bands_eV": 1.1}, "ground_state": {"method": "r²SCAN+rVV10", "program": "dft", "energy_above_hull_meV_per_atom": 24, "magnetic_order": "none"}, "notes_on_the_results": {"notes": ["The bands are r²SCAN's, corrected by a fit to HSE06's own levels at 43 k-points. Near the edges the fit misses a point that is left out of it by about 1 meV, on average.", "The bands have a gap of 1.10 eV, against a gap of 0.74 eV in r²SCAN with spin–orbit coupling.", "Within 0.3 eV of their top, the valence bands have maxima at Γ (one valley) and at Γ (one valley, 0.04 eV lower).", "The undoped values hang on the gap, and the coefficient above all on the assumption that electrons and holes have the same relaxation time. At 600 and 900 K they hold only for a perfect crystal, since a real one's defects can outnumber so few carriers. At 600 K the coefficient can be tens of μV/K off, since the sums count no state over 18 kT from the Fermi level. At 300 K the gap is too wide for the sums to give them.", "The highest power factor is sought among the dopings of 10¹⁷ to 10²¹ per cm³ that give the coefficient the carriers' own sign, and leave the Fermi level within 0.5 eV of the gap. At 300, 600 and 900 K it is still rising at one of those limits. At 300 and 600 K its coefficient is under 100 μV/K in size, so the carriers' own conduction of heat would leave a poor thermoelectric.", "The remaining notes are on the crystal's structure and ground state.", "At its size, the gap in r²SCAN+rVV10 is typically 20 to 40% too narrow, by our tests, and can be under half the real one."]}, "run_times": {"this_property": ["r²SCAN single point, 2 runs (8 atoms): 5 s (75 k-points) and 13 s (200 k-points) on 4 vCPUs (Intel Xeon).", "r²SCAN single point with band energies, 2 runs (8 atoms, 147 k-points): 10 s (bands at 3 k-points) and 12 s (bands at 70 k-points) on 4 vCPUs.", "r²SCAN+SOC single point with band energies, 5 runs (8 atoms, 5×5×5 k-mesh): from 10 s (bands at 5 k-points) to 38 s (bands at 78 k-points) on 16 vCPUs (AMD EPYC), summing to 1.9 min.", "Gaussian-process model of a hybrid's correction to the bands, 3 runs: 1 s each on 4 vCPUs (Intel Xeon), summing to 3 s.", "HSE06+SOC single point with band energies, 2 runs (8 atoms, 16 k-points, light settings): 3.0 min (bands at 17 k-points) and 3.5 min (bands at 21 k-points) on 16 vCPUs (AMD EPYC).", "BoltzTraP2, band interpolation and Boltzmann transport (8 atoms, 12 bands, 141 irreducible k-points): 8 s on 4 vCPUs (Intel Xeon).", "BoltzTraP2, band interpolation and search for valleys (8 atoms, 12 bands, 141 irreducible k-points): 8 s on 4 vCPUs (Intel Xeon).", "Together these used 2.3 vCPU-hours."]}}